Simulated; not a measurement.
{"formula": "ScAu2Si", "space_group": "Cmcm", "property": "optical response and colour of a metal", "method": {"name": "r²SCAN", "program": "dft", "known_error": "In our tests on 21 metals, its reflectance near 633 nm missed the measured one by 4 percentage points in the median, but by 19 to 28 in copper, TiN and AuAl₂, and in an earlier test by 38 in VN."}, "notes": ["The spectrum is that of independent particles, without local fields or spin–orbit coupling. The free electrons' damping isn't calculated, but taken as 0.1 eV. The transitions between bands are smeared by 0.1 eV, and their lifetimes, which would smooth peaks and dips, are left out.", "A reflectance is a flat surface's at normal incidence, and the colour is that of its mirror reflection in daylight. They and ε are means over polarisations. The film is free-standing and has that mean ε, and the sunlight is AM1.5G. The sphere is far smaller than the wavelength, and a value for a range is a mean over photon energy.", "r²SCAN puts the filled d bands of Au too high, so any transitions from them begin too low, in a true metal by some tenths of an eV.", "The lowest plasmon is taken as the first energy at which ε₁ rises through zero with an ε₂ under 2, or under 5 if that zero is sharp. The strongest peak of energy loss can lie far higher. Over 8 eV ε₁ often grazes zero, so the plasmon can be many eV wide, and another zero could have counted. Its energy hasn't been tested against measurement."], "values": {"unscreened_plasma_energy_of_free_electrons_eV": 3.9, "least_unscreened_plasma_energy_over_polarisations_eV": 3.26, "polarisation_of_plasmon_and_onset": "along a", "lowest_plasmon_eV": 13.65, "interband_onset_eV": null, "reflectance_percent": {"450 nm": 51, "550 nm": 51, "633 nm": 52, "650 nm": 52}, "permittivity_at_633_nm": {"ε1": 7.0, "ε2": 24}, "interband_ε2": {"0.5 eV": 16, "0.75 eV": 14, "1 eV": 16, "1.25 eV": 24, "1.5 eV": 21, "2 eV": 23, "3 eV": 17, "5 eV": 9.1}, "colour_CIELAB": {"L*": 77, "a*": 1, "b*": 0, "C*": 1}, "sunlight_absorbed_by_an_opaque_piece_percent": 48, "daylight_through_a_10_nm_film_percent": 21, "width_of_hyperbolic_range_eV": 0.06, "absorption_of_a_small_sphere_in_water_um2_per_um3": {"400 to 700 nm": 12, "700 to 1350 nm": 4.9}, "mean_interband_ε2_from_800_to_2500_nm": 18}, "structure": {"cell": {"a": 4.01, "b": 10.02, "c": 6.975}, "sites": [["Sc", "4c", 0, 0.0644, 0.25], ["Au", "8f", 0, 0.3654, 0.047], ["Si", "4c", 0, 0.7798, 0.25]], "relaxed_in": "r²SCAN", "starting_structure": "a calculated one from the Alexandria database"}, "ground_state": {"method": "r²SCAN", "program": "dft", "energy_above_hull_meV_per_atom": 56, "magnetic_order": "none"}, "notes_on_the_results": {"notes": ["The free electrons' plasma energy is 3.90 eV (4.9 along a, 3.3 along b and 3.4 along c). The plasmon is given for light polarised along a, where the crystal conducts best. That polarisation's ε₁ first rises through zero at 1.02 eV, but with an ε₂ of 14 that is too damped to count as a plasmon. The lowest zero that is sharp, or has little loss, is the plasmon at 13.65 eV.", "Up to 8 eV, the mean ε₂ of the transitions between bands has a local peak of 23 at 1.9 eV. For light polarised along a, the ε₂ of the transitions between bands is already over 1 at 0.3 eV, the lowest energy that is looked at, so no onset is given. A clear window, in which it stays under 1 just above the plasmon, is looked for only where the plasmon lies under 5 eV.", "At 633 nm, depending on the polarisation, it reflects 49% along a, 58% along b and 49% along c, a contrast of 9 points.", "The absorption of a small sphere of it in water has no strong, clear peak between 0.5 and 5 eV, but rises to 59 μm² per μm³ by 5 eV. The sphere's plasmon needs ε₁ near −3.5 and a small ε₂.", "From 0.76 eV to 0.82 eV the crystal is hyperbolic: ε₁ is negative for one polarisation and positive for another, and in both larger in size than ε₂. The loss matters least at 0.78 eV, where ε is −18 + 14i along a, 13 + 10i along b and 0.25 + 26i along c. Its lower end is set by the positive ε₁, and just beyond it ε is 10 + 10i along b. Its upper end is set by the negative ε₁, and just beyond it ε is −13 + 13i along a."]}, "run_times": {"this_property": ["r²SCAN single point with independent-particle optics (8 atoms, 480 k-points, 240-point k-mesh for the optics, 106 bands, k·p interpolation between the k-points): 72 s on 4 vCPUs (AMD EPYC)."]}}